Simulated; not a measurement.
{"formula": "Fr3NaMn2Cl8", "space_group": "P-3m1", "property": "electric field gradients and quadrupole couplings", "method": {"name": "r²SCAN+U+rVV10 (U = 1.7 eV on Mn)", "program": "dft", "known_error": "In our tests on 74 crystals, none a known magnet or with a U, 83 quadrupole couplings lay typically 10% from the measured ones, but small ones can be far off, and in four salts with nearly degenerate d orbitals Fe's Mössbauer splittings were mostly 1.6 to 3 times too large."}, "notes": ["The gradients are for atoms at rest. Vzz is the tensor's principal value of largest size. A coupling is the size of eQVzz/h, for the isotope's tabulated quadrupole moment Q (Stone, IAEA, INDC(NDS)-0833, 2021). A site's number counts its element's sites in the structure's order.", "We haven't compared a gradient at Fr1 and Fr2 with measurement, so the known error doesn't cover it.", "The gradients are those of the magnetic state, whose order, uneven filling of the orbitals or slight distortion can give a site a gradient or an asymmetry that the structure's symmetry forbids. Where it makes a site's atoms differ, the largest is given. An NQR line leaves out the hyperfine field of that order, which would split it.", "The values leave out spin–orbit coupling.", "The remaining notes are on the crystal's structure and ground state.", "Nearly all the compounds of Fr from which the hull is built are copies of like elements' compounds, so a missing competing phase is likelier than usual.", "In our tests on five chlorides and bromides, the gap in r²SCAN with a U was up to 1.5 eV too narrow.", "r²SCAN+U+rVV10 can choose the wrong magnetic order, or give one to a crystal that really has none."], "structure": {"cell": {"a": 7.346, "c": 9.716}, "sites": [["Fr", "1a", 0, 0, 0], ["Fr", "2d", "1/3", "2/3", 0.372], ["Na", "1b", 0, 0, 0.5], ["Mn", "2d", "1/3", "2/3", 0.7875], ["Cl", "2d", "1/3", "2/3", 0.025], ["Cl", "6i", 0.1647, 0.8353, 0.6826]], "relaxed_in": "r²SCAN+U+rVV10 (U = 1.7 eV on Mn)", "starting_structure": "a guess, made by putting other elements into another crystal's structure, with its cell estimated from like compounds, by learned potentials and a fit to DFT's volumes"}, "values": {"sites": {"Fr1": {"Vzz_1e21_V_per_m2": -12.8, "asymmetry": 0.0}, "Fr2": {"Vzz_1e21_V_per_m2": -3.72, "asymmetry": 0.0}, "Na": {"Vzz_1e21_V_per_m2": -0.35, "asymmetry": 0.0, "isotope": "23Na", "quadrupole_coupling_size_MHz": 0.891, "highest_NQR_line_MHz": 0.446}, "Mn": {"Vzz_1e21_V_per_m2": -3.36, "asymmetry": 0.0, "isotope": "55Mn", "quadrupole_coupling_size_MHz": 26.8, "highest_NQR_line_MHz": 8.05}, "Cl1": {"Vzz_1e21_V_per_m2": 6.95, "asymmetry": 0.0, "Vzz_axis": "along c (towards a neighbouring Mn)", "isotope": "35Cl", "quadrupole_coupling_size_MHz": 13.7, "highest_NQR_line_MHz": 6.86}, "Cl2": {"Vzz_1e21_V_per_m2": 6.45, "asymmetry": 0.03, "Vzz_axis": "towards a neighbouring Mn", "isotope": "35Cl", "quadrupole_coupling_size_MHz": 12.7, "highest_NQR_line_MHz": 6.37}}}, "ground_state": {"method": "r²SCAN+U+rVV10", "program": "dft", "energy_above_hull_meV_per_atom": 46, "magnetic_order": "antiferromagnetic"}, "notes_on_the_results": {"notes": ["By Löwdin's projections, Cl1's p orbital along the axis of Vzz holds 1.82 electrons, and the two across it 1.95 each on average; Cl2's p orbital along the axis of Vzz holds 1.84 electrons, and the two across it 1.94 each on average. These counts move charge from anions to cations, so they compare only between sites with like neighbours, and to about 0.03 electron. In our tests an imbalance of under 0.2 electron followed the gradient poorly."]}, "run_times": {"this_property": ["r²SCAN+U+rVV10 single point with electric field gradients (14 atoms, 100 k-points, spin-polarised): 49 s on 16 vCPUs (Intel Xeon).", "r²SCAN+U+rVV10 single point (14 atoms, 100 k-points, spin-polarised): 32 s on 16 vCPUs (AMD EPYC).", "Together these used 22 vCPU-minutes."]}}